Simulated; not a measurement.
{"formula": "CuAlTiS4", "space_group": "Imma", "property": "Bader charges", "method": {"name": "r²SCAN, with Bader's analysis of the density", "program": "our DFT code", "known_error": "In our tests on over 100 crystals, our DFT code's and VASP's mean charges of an element differed by 0.01 e in the median, and by about 0.3 e at most, in perchlorates, where our DFT code's match a calculation with all the electrons."}, "notes": ["Sites are numbered by element in the order of the structure's list, and are given only where an element's atoms differ by 0.05 e or more.", "A Bader charge is not an oxidation state: in a salt it's usually smaller, and in an alloy it also counts how the atoms share the space.", "Our own script averages the atoms' charges, and gives any maximum of the density on a bond between two like atoms of a non-metal or metalloid to those atoms.", "Electrons between the atoms, as in an electride, count as an atom's unless the density has a maximum there.", "The remaining notes are on the crystal's structure and ground state.", "r²SCAN puts Cu's and Ag's filled d levels too high, so such a compound's gap is typically 0.6 to 1.1 eV too narrow, and can close."], "values": {"mean_charges_e": {"Cu": 0.62, "Al": 2.36, "Ti": 1.87, "S": -1.21}, "charges_of_unlike_sites_e": {"S1": -1.13, "S2": -1.29}, "mean_basin_volumes_Å3": {"Cu": 13.5, "Al": 4.6, "Ti": 8.9, "S": 24.2}}, "structure": {"cell": {"a": 6.977, "b": 7.048, "c": 10.061}, "sites": [["Cu", "4e", 0, 0.25, 0.622], ["Al", "4a", 0, 0, 0], ["Ti", "4c", 0.25, 0.25, 0.25], ["S", "8h", 0, 0.0093, 0.245], ["S", "8i", 0.2329, 0.25, 0.007]], "relaxed_in": "r²SCAN", "starting_structure": "a calculated one from the Alexandria database"}, "ground_state": {"method": "r²SCAN", "program": "our DFT code", "energy_above_hull_meV_per_atom": 10, "magnetic_order": "none"}, "run_times": {"this_property": ["Our DFT code, r²SCAN single point with Bader charges (14 atoms, 7×7×7 k-mesh): 13 s on 16 vCPUs (AMD EPYC)."]}}